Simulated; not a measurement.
{"formula": "Na2In2GeS6", "space_group": "Cc", "property": "relaxed structure and ground state", "method": {"name": "optB86b-vdW", "program": "VASP 6.6.1", "in_general": "The crystal is relaxed with density functional theory in VASP, a plane-wave PAW code, using optB86b-vdW, a nonlocal van der Waals functional, with spin. DFT starts from a learned potential's guess (PET-MAD or PET-OMat) where that lies near the starting structure, and from the starting structure too where the guess goes far. A few collinear magnetic orders are tried wherever a moment survives, and the relaxation keeps the starting symmetry unless such an order lowers it. All this is at 0 K, for perfectly ordered crystals, without zero-point energy, spin–orbit coupling or a Hubbard U. VASP gives the energies, forces and stresses, and our own optimiser moves the atoms and the cell, with the stress corrected for the finite cutoff."}, "caution": "Some of these results are doubtful; see the notes after them.", "structure": {"cell": {"a": 12.182, "b": 7.81, "c": 12.337, "beta": 109.02}, "sites": [["Na", "4a", 0, 0.0749, 0], ["Na", "4a", 0.2185, 0.3002, 0.6708], ["In", "4a", 0.0388, 0.4183, 0.3134], ["In", "4a", 0.3527, 0.0632, 0.0076], ["Ge", "4a", 0.2922, 0.2255, 0.2535], ["S", "4a", 0.0193, 0.2762, 0.4842], ["S", "4a", 0.2128, 0.0001, 0.8099], ["S", "4a", 0.2157, 0.255, 0.0644], ["S", "4a", 0.2516, 0.4573, 0.3417], ["S", "4a", 0.4154, 0.1988, 0.6264], ["S", "4a", 0.4852, 0.2303, 0.3009]], "relaxed_in": "optB86b-vdW", "starting_structure": "a measured one from the Crystallography Open Database", "before_relaxation": {"space_group": "Cc", "cell": {"a": 12.165, "b": 7.821, "c": 12.236, "beta": 108.66}, "sites": [["Na", "4a", 0, 0.0716, 0], ["Na", "4a", 0.2191, 0.316, 0.6571], ["In", "4a", 0.0347, 0.4207, 0.3075], ["In", "4a", 0.3517, 0.0651, 0.0025], ["Ge", "4a", 0.2895, 0.2224, 0.2519], ["S", "4a", 0.0154, 0.2778, 0.4767], ["S", "4a", 0.2127, 0.0024, 0.807], ["S", "4a", 0.2176, 0.2513, 0.0634], ["S", "4a", 0.2451, 0.4546, 0.3344], ["S", "4a", 0.4148, 0.1922, 0.6213], ["S", "4a", 0.4804, 0.2276, 0.3013]]}}, "values": {"volume_Å3_per_atom": 25.22, "density_g_per_cm3": 3.24, "formation_energy_eV_per_atom": -0.788, "band_gap_eV": 2.18, "least_direct_gap_eV": 2.18, "magnetic_order": "none"}, "measured": ["Measured at an unlisted temperature: a = 12.165 Å, b = 7.821 Å, c = 12.236 Å and β = 108.66° (Yohannan and Vidyasagar, Journal of Solid State Chemistry, 2016; COD 1561503). The relaxed volume is 0.6% larger. In the measured cell, the relaxed fractional coordinates put every atom within 0.18 Å of its measured place."], "notes_on_the_results": {"notes": ["Relaxed Na₂In₂GeS₆: space group Cc, 22 atoms in the primitive cell, 25.22 Å³ per atom, 3.24 g/cm³", "Neighbours: Na1 has 5 S at 2.76 to 3.03 Å [distorted NaS₅ trigonal bipyramid]. Na2 has 4 S (2 at 2.75, 1 at 2.76 and 1 at 2.92 Å) [NaS₄, with angles of 94 to 124°]. In1 and In2 have 4 S at 2.46 to 2.53 Å [InS₄ tetrahedron, angles 95 to 117°]. Ge has 4 S (1 at 2.22, 2 at 2.23 and 1 at 2.25 Å) [GeS₄ tetrahedron, angles 104 to 117°]. S1 and S5 have 2 In at 2.46 to 2.49 Å (101 to 103° apart) and 2 Na at 2.75 to 2.77 Å. S2, S3 and S6 have 1 Ge at 2.22 to 2.23 Å, 1 In at 2.51 to 2.53 Å (Ge–S–In 98 to 103°) and 1 Na at 2.84 to 2.92 Å. S4 has 1 Ge at 2.25 Å, 1 In at 2.52 Å and 2 Na at 2.76 and 3.03 Å. The shortest In–Ge distance is 3.58 Å, Na–Ge 3.61 Å, In–In 3.80 Å and Na–In 3.90 Å.", "DFT ends in this structure from a learned potential's guess. From the starting structure it ends in a similar one, which isn't clearly lower.", "Formation energy: −0.788 eV per atom, from bcc Na (space group Im-3m), tetragonal In (space group I4/mmm), Ge (space group Fd-3m) and orthorhombic S₈ (space group Fddd).", "Magnetism: no moments survive from a start with parallel spins.", "Band gap (optB86b-vdW): 2.18 eV, direct, at Γ."]}, "run_times": {"this_calculation": ["The learned potential PET-MAD, first guess at the structure, which DFT may not use (22 atoms): 15 s on 4 vCPUs (AMD EPYC).", "VASP, optB86b-vdW single point, 4 runs (22 atoms): from 2.2 min (15 k-points, spin-polarised, light settings) to 3.4 min (48 k-points) on 32 vCPUs, summing to 11 min.", "The learned potential PET-OMat, finite-difference Hessian to precondition DFT's relaxation, 3 runs (22 atoms): 9 to 13 s each on 4 vCPUs (AMD EPYC), summing to 34 s.", "VASP, optB86b-vdW relaxation, 3 runs (22 atoms): from 2.8 min (15 k-points, 3 steps) to 4.3 min (9 k-points, 5 steps) on 32 vCPUs, summing to 11 min.", "VASP, optB86b-vdW single point with band energies (22 atoms, 24 k-points, bands at 59 k-points): 8.0 min on 32 vCPUs (AMD EPYC).", "Together these used 16 vCPU-hours."]}}